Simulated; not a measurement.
{"formula": "BaSb2Xe5F22", "space_group": "Fmmm", "property": "large polarons", "method": {"name": "r²SCAN, by Fröhlich's model and Feynman's solution of it, from the band masses, the Born charges and the vibrations at Γ", "program": "dft", "known_error": "In our tests on six simple semiconductors and halides, the electrons' coupling lay within 20% of the value that follows from measurements in five (listed by Devreese, arXiv:cond-mat/0004497) and was half of it in CuCl (whose measured phonon we took from memory), and holes, edges of d or f bands and compounds of Pb, Bi or Po weren't tested."}, "notes": ["Spin–orbit coupling is left out. Where an edge is made of the levels of Sb or Xe, other than s levels, it can change that carrier's mass severalfold, and the other values change with the mass.", "Masses are in electron masses, at the polar phonons' energy from each band edge, and α is the Fröhlich coupling. The model leaves out short-range forces, which can trap a carrier whatever its α.", "Here k is in the reciprocal vectors of the cell that is given.", "The remaining notes are on the crystal's structure and ground state.", "The gap of a halide in r²SCAN is typically 25 to 35% too narrow, by our tests."], "caution": "Some of these results are doubtful; see the notes after them.", "structure": {"cell": {"a": 12.271, "b": 13.779, "c": 13.706}, "sites": [["Ba", "4a", 0, 0, 0], ["Sb", "8d", 0.25, 0, 0.25], ["Xe", "4b", 0, 0, 0.5], ["Xe", "8c", 0, 0.25, 0.25], ["Xe", "8e", 0.25, 0.25, 0], ["F", "8h", 0, 0.3544, 0], ["F", "16m", 0, 0.1787, 0.1215], ["F", "16n", 0.1227, 0, 0.1704], ["F", "16o", 0.1838, 0.1162, 0], ["F", "32p", 0.1857, 0.0971, 0.3284]], "relaxed_in": "r²SCAN", "starting_structure": "a measured one from the Crystallography Open Database"}, "values": {"electron_frohlich_coupling": null, "electron_polaron_binding_meV": null, "electron_polaron_mass_m_e": null, "hole_frohlich_coupling": null, "hole_polaron_binding_meV": null, "hole_polaron_mass_m_e": null, "mean_longitudinal_polar_phonon_meV": null}, "ground_state": {"method": "r²SCAN", "program": "dft", "energy_above_hull_meV_per_atom": 0, "magnetic_order": "none"}, "notes_on_the_results": {"notes": ["A polar vibration is so soft that the coupling depends on small errors in the forces. The lowest polar one lies at 17 cm⁻¹, and its kinetic energy is 71% Xe and 25% F. Adding (2.5 meV)² to the square of each vibration's energy changes the coupling by more than our limit of 8%.", "ε∞ is 2.25 and ε₀ is 5.75, and 1/ε∞ − 1/ε₀, as a mean over directions, is 0.268. The longitudinal polar modes that screen most lie between 6 and 82 meV. One mean stands for them only roughly. Of all this, only ε∞ counts as a value.", "Electrons, at the zone-boundary point k = (0, 1, 0): the conductivity mass is 1.3, and α uses ⟨√m⟩² = 1.3. Summed over the polar modes, α is 8.31, and with a mean phonon of 23 meV the length √(ħ/2mω) is 11.3 Å. The polaron is bound by 234 meV, and its mass is 58. The polaron's binding and mass are unsure, since so strongly coupled a carrier may well trap itself and hop, which a large polaron's model doesn't describe. None of these numbers for the electrons counts as a value, since they rest on that soft vibration.", "Holes, at Γ: the conductivity mass is 3.5, and α uses ⟨√m⟩² = 4.4. Summed over the polar modes, α is 15.08, and with a mean phonon of 23 meV the length √(ħ/2mω) is 6.1 Å. The polaron is bound by 623 meV, and its mass is 7300. With the band's anisotropy, the coupling is taken to add to the polaron's mass as α = 18.65 would in a round band. By direction and band, the masses run from about 2.4 to 30 or more, so one mass stands for them only roughly. The polaron's binding and mass are unsure, since so strongly coupled a carrier may well trap itself and hop, which a large polaron's model doesn't describe. None of these numbers for the holes counts as a value, since they rest on that soft vibration.", "The lowest vibration at Γ, at 17 cm⁻¹, is too near zero to tell whether the crystal would distort."]}, "run_times": {"this_property": ["r²SCAN DFPT Γ-point phonons, permittivity and Born charges with their ground state (30 atoms, 16 k-points, further k-points of its own for the field's response): 2.6 min on 16 vCPUs (Intel Xeon).", "r²SCAN single point with band energies, 2 runs (30 atoms, 16 k-points, bands at 56 k-points): 22 to 26 s each on 16 vCPUs (Intel Xeon).", "Together these used 54 vCPU-minutes."]}}